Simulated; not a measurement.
{"formula": "Zr(SO4)2·4H2O", "space_group": "Fddd", "property": "refractive index and optical absorption", "method": {"name": "r²SCAN+rVV10 by independent particles, moved to HSE06's gap, without excitons, local fields, phonons or spin–orbit coupling", "program": "dft", "known_error": "In our tests on 54 crystals with direct gaps over 1.2 eV, it missed the refractive index measured below the gap by 3% on average, while Abbe numbers were about a quarter too high, and absorption near the edge was often only half the measured."}, "notes": ["Local fields would lower the index and the absorption most for light polarised perpendicular to its layers. In our tests on four layered semiconductors, that index less the one within the layers was 0.2 to 0.6 too high, so a large birefringence may be half the real one, and a small one many times too small or of the wrong sign.", "Coordinates of k are in the reciprocal axes of the conventional cell.", "The remaining notes are on the crystal's structure and ground state.", "The gap in r²SCAN+rVV10 is typically 20 to 30% too narrow, by our tests."], "structure": {"origin_choice": 2, "cell": {"a": 5.407, "b": 11.694, "c": 25.825}, "sites": [["Zr", "8a", 0.125, 0.125, 0.125], ["H", "32h", 0.064, 0.0036, 0.3079], ["H", "32h", 0.1174, 0.3553, 0.2746], ["S", "16g", 0.125, 0.125, 0.4314], ["O", "32h", 0.0958, 0.3192, 0.3089], ["O", "32h", 0.0965, 0.3569, 0.7133], ["O", "32h", 0.0966, 0.0238, 0.8528]], "relaxed_in": "r²SCAN+rVV10", "starting_structure": "a guess, made by putting other elements into another crystal's structure, and relaxing or resizing it with learned potentials"}, "values": {"refractive_index_at_long_wavelengths": 1.66, "electronic_permittivity": 2.76, "refractive_index_at_589_nm": 1.68, "refractive_index_at_589_nm_by_polarisation": {"along a": 1.64, "along b": 1.69, "along c": 1.69}, "birefringence_at_long_wavelengths": 0.046, "birefringence_at_589_nm": 0.049, "abbe_number": 62, "onset_of_direct_absorption_at_1_per_μm_eV": 5.97, "onset_above_band_gap_eV": 0.12, "onset_of_direct_absorption_at_10_per_μm_eV": 6.44, "direct_absorption_at_589_nm_per_μm": 0, "efficiency_of_an_ideal_solar_cell_0.5_μm_thick_by_direct_absorption_percent": 0.0}, "measured": ["Measured: refractive index 1.646 (zircosulfate, orthorhombic, at 589 nm)."], "ground_state": {"method": "r²SCAN+rVV10", "program": "dft", "energy_above_hull_meV_per_atom": 0, "magnetic_order": "none"}, "notes_on_the_results": {"notes": ["Every transition is moved up by 1.29 eV, which makes the least direct gap 5.87 eV, as in HSE06. The band gap in HSE06 is 5.85 eV, and without phonons nothing is absorbed between the two.", "The transition across r²SCAN+rVV10's least direct gap, at the zone-boundary point k = (0, 1, 0), is weak: its Kane energy 2|p|²/m is 0.01 eV, as a mean over polarisations (0.04 along a, 0.00 along b and 0.00 along c). Several states lie at each end, and the Kane energy is summed over those at one end. The first transition at that point whose mean Kane energy is 1 eV or more lies 0.60 eV higher.", "Some polarisation reaches 1 per μm at 5.92 eV, and at 6.02 eV all of them do, a spread of 0.10 eV. By axis, it is first reached at 5.92 eV along a, 6.02 eV along b and 5.98 eV along c.", "Up to 13 eV, the mean ε₂, smoothed by 0.1 eV, has 5 peaks, of which the lowest in energy and the most prominent are 0.78 at 6.5 eV, 2.2 at 7.6 eV, 2.2 at 10.2 eV and 3.3 at 11.9 eV.", "The onsets share the error of HSE06's gap. In our tests on crystals other than halides to which it gave 4 to 6 eV, HSE06 missed 14 measured band gaps by 0.4 eV on average, nearly always too narrow, and 28 edges of absorption by as much, either way."]}, "run_times": {"this_property": ["HSE06 single point with band energies (46 atoms, 15 k-points, bands at 5 k-points): 37 s on 16 vCPUs (Intel Xeon).", "r²SCAN+rVV10 single point with independent-particle optics (46 atoms, 48 k-points, 24-point k-mesh for the optics, 218 bands, k·p interpolation between the k-points): 18 s on 16 vCPUs (AMD EPYC).", "r²SCAN+rVV10 single point with independent-particle optics (46 atoms, 48 k-points, 1 k-point for the optics, 82 empty bands): 10 s on 16 vCPUs (AMD EPYC).", "Together these used 17 vCPU-minutes."]}}